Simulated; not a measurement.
{"formula": "Ca4O3F2", "space_group": "C2/m", "property": "Seebeck coefficient against doping and temperature", "of": {"carriers": "electrons"}, "method": {"name": "Boltzmann equation at a constant relaxation time, on HSE06's bands with spin–orbit coupling, as our own script fitted them to its levels and r²SCAN's", "program": "The DFT code and BoltzTraP2 26.3.1", "known_error": "In our only tests with gaps over 1 eV in r²SCAN, on three oxides and TiCoSb, whose gaps reach 2.2 eV, it fell short of all 14 measured coefficients, typically by a third."}, "notes": ["BoltzTraP2 interpolated the bands from 221 k-points that symmetry leaves distinct, and misses further points near the edges by about 1 meV.", "Each mass is that of one parabolic band with as many electrons and the same conductivity or Seebeck coefficient.", "The values without an axis are for grains of all orientations side by side. In so low a symmetry the axes are the conductivity's principal ones, which are found anew at each doping and temperature.", "While one sign of carrier conducts, the coefficient depends on how the relaxation time changes with energy, and not on its length. The second set of values has scattering in proportion to the density of states, which in doped crystals missed measurements by more, nearly always falling short, and sometimes had the wrong sign.", "Doping only moves the Fermi level in the static crystal's bands, which is crude at 10²¹ per cm³. Phonon drag and polarons are left out, and whether the crystal can be so doped or so heated isn't calculated.", "The remaining notes are on the crystal's structure and ground state.", "The gap in r²SCAN is typically 20 to 30% too narrow, by our tests."], "caution": "Some of these results are doubtful; see the notes after them.", "values": {"net_doping_per_cm3": [1e+18, 1e+19, 1e+20, 1e+21], "seebeck_coefficient_microvolt_per_K": {"300 K": [-416, -224, -75, null], "600 K": [-508, -312, -136, null], "900 K": [-566, -370, -186, -75]}, "seebeck_coefficient_with_scattering_by_density_of_states_microvolt_per_K": {"300 K": [-365, -179, -47, null], "600 K": [-456, -261, -93, null], "900 K": [-507, -310, -128, -8]}, "seebeck_coefficient_by_axis_microvolt_per_K": {"best conducting": {"300 K": [-416, -225, -76, null], "600 K": [-508, -313, -137, null], "900 K": [-565, -368, -184, -62]}, "second": {"300 K": [-415, -223, -75, null], "600 K": [-508, -312, -137, null], "900 K": [-570, -373, -192, -98]}, "third": {"300 K": [-416, -224, -73, null], "600 K": [-506, -310, -135, null], "900 K": [-565, -368, -185, -64]}}, "conductivity_over_relaxation_time_1e18_per_ohm_m_s": {"300 K": [0.051, 0.51, 4.8, null], "600 K": [0.049, 0.49, 4.7, null], "900 K": [0.047, 0.47, 4.6, 37]}, "conductivity_over_relaxation_time_by_axis_1e18_per_ohm_m_s": {"best conducting": {"300 K": [0.063, 0.63, 6.0, null], "600 K": [0.061, 0.61, 5.9, null], "900 K": [0.059, 0.59, 5.7, 42]}, "second": {"300 K": [0.045, 0.45, 4.2, null], "600 K": [0.043, 0.43, 4.1, null], "900 K": [0.042, 0.41, 4.0, 39]}, "third": {"300 K": [0.045, 0.45, 4.2, null], "600 K": [0.043, 0.43, 4.1, null], "900 K": [0.041, 0.41, 3.9, 31]}}, "fermi_level_above_the_conduction_band_bottom_eV": {"300 K": [-0.06, 0.01, 0.13, null], "600 K": [-0.17, -0.05, 0.12, null], "900 K": [-0.31, -0.13, 0.09, 0.48]}, "conductivity_mass_in_electron_masses": {"300 K": [0.55, 0.56, 0.58, null], "600 K": [0.57, 0.58, 0.6, null], "900 K": [0.6, 0.6, 0.62, 0.75]}, "seebeck_mass_in_electron_masses": {"300 K": [0.55, 0.55, 0.56, null], "600 K": [0.56, 0.56, 0.57, null], "900 K": [0.59, 0.59, 0.61, 0.87]}, "highest_power_factor_over_relaxation_time_1e10_W_per_m_K2_s": {"300 K": 4.0, "600 K": 12, "900 K": 22}, "doping_at_that_power_factor_per_cm3": {"300 K": 9e+20, "600 K": 9e+20, "900 K": 8e+20}, "seebeck_coefficient_at_that_power_factor_microvolt_per_K": {"300 K": -32, "600 K": -59, "900 K": -84}, "with_a_coefficient_of_at_least_100_microvolt_per_K": {"highest_power_factor_over_relaxation_time_1e10_W_per_m_K2_s": {"300 K": 3.1, "600 K": 8.8, "900 K": 21}, "doping_at_that_power_factor_per_cm3": {"300 K": 4e+19, "600 K": 1e+20, "900 K": 5e+20}, "seebeck_coefficient_at_that_power_factor_microvolt_per_K": {"300 K": -129, "600 K": -120, "900 K": -101}}, "gap_of_these_bands_eV": 5.64}, "structure": {"cell": {"a": 11.384, "b": 3.371, "c": 8.601, "beta": 123.66}, "sites": [["Ca", "4i", 0.23, 0, 0.2945], ["Ca", "4i", 0.4077, 0, 0.108], ["O", "2a", 0, 0, 0], ["O", "4i", 0.1988, 0, 0.8134], ["F", "4i", 0.3668, 0, 0.6199]], "relaxed_in": "r²SCAN", "starting_structure": "a calculated one from the Alexandria database"}, "ground_state": {"method": "r²SCAN", "program": "dft", "energy_above_hull_meV_per_atom": 75, "magnetic_order": "none"}, "notes_on_the_results": {"notes": ["The bands are r²SCAN's, corrected by a fit to HSE06's own levels at 52 k-points. Near the edges the fit misses a point that is left out of it by about 3 meV, on average.", "The bands have a gap of 5.64 eV, against a gap of 4.68 eV in r²SCAN with spin–orbit coupling.", "Within 0.3 eV of their bottom, the conduction bands have minima at Γ (one valley).", "A null Seebeck coefficient at one doping is where the Fermi level would lie over 0.5 eV beyond the gap, which wasn't calculated.", "The highest power factor is sought among the dopings of 10¹⁷ to 10²¹ per cm³ that give the coefficient the carriers' own sign, and leave the Fermi level within 0.5 eV of the gap. At 300 K it is still rising at one of those limits. At 300, 600 and 900 K its coefficient is under 100 μV/K in size, so the carriers' own conduction of heat would leave a poor thermoelectric."]}, "run_times": {"this_property": ["r²SCAN+SOC single point with band energies, 5 runs (9 atoms, 81 k-points): from 13 s (bands at 40 k-points) to 39 s (bands at 88 k-points) on 16 vCPUs (Intel Xeon), summing to 1.9 min.", "Gaussian-process model of a hybrid's correction to the bands, 3 runs: 2 s each on 4 vCPUs (AMD EPYC), summing to 6 s.", "HSE06+SOC single point with band energies, 2 runs (9 atoms, 54 k-points, light settings): 75 s (bands at 18 k-points) and 1.7 min (bands at 14 k-points) on 16 vCPUs (Intel Xeon).", "BoltzTraP2, band interpolation and Boltzmann transport (9 atoms, 9 bands, 221 irreducible k-points): 9 s on 4 vCPUs (AMD EPYC).", "BoltzTraP2, band interpolation and search for valleys (9 atoms, 9 bands, 221 irreducible k-points): 5 s on 4 vCPUs (AMD EPYC).", "Together these used 79 vCPU-minutes."]}}